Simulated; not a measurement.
{"reaction": "[Co(HO₂)(H₂O)₅]²⁺ + HO₂⁻ ⇌ [Co(H₂O₂)(O₂)(H₂O)₄]⁺ + H₂O", "what": "Binding of HO₂⁻, to give Co(III) with 2 × peroxide, at a net charge of +1", "ligand": {"name": "peroxide", "as_a_neutral_molecule": "H₂O₂", "SMILES_without_its_movable_protons,_and_with_its_donors_numbered": "[O-:1][O-:2]"}, "about": "An equilibrium in water at 25 °C and infinite dilution, of the sort that decides what wet etches, cleans and polishes dissolve and keep in solution. A complex here has one central atom, and is given in its lowest form found, with whatever number of bound waters that has. Ions and ligands are crossed to fill series, so many of these species would really precipitate, polymerise or react further, or form too slowly to be seen, and none of that is considered.", "series": ["Binding of HO₂⁻, to give M(III) with 2 × peroxide, at a net charge of +1", "Binding of L, with a charge of −1, to give Co(III) with 2 × L, at a net charge of +1", "Binding of HO₂⁻, to give Co(III) with n × peroxide, at a net charge of +3 − n"], "method": {"solvent": "There are two models of the water, both inside a continuum. The fuller one gives each solute 12 explicit outer waters, beyond any that are bound to its centre. The other has no outer waters. The continuum has no hydrogen bonds, and hydrates small or highly charged ions too weakly, so without outer waters a reaction that neutralises charge is often too favourable by many powers of ten.", "structures": "The learned potential OrbMol-v2, with a cheap continuum and corrections from DFT, searched the number of bound waters, the donors, the protons' places, the shape and the conformation. The lowest forms were then relaxed in B3LYP-D4 by PySCF, in C-PCM water with SMD's radii, with def2-SVP on H to F, def2-TZVP on heavier atoms (less the main groups' f functions), and diffuse functions on N, chalcogens and halogens. They were ranked by their free energy in ωB97M-V, the main method, less 8 kJ/mol for each bound water, which is our estimate of its gain from outer waters. The lowest was given outer waters, as were any close second and any likely form with one or two more bound waters, which may last only among outer ones. The lowest of those was then taken, by that method and the potential's vibrations, or by DFT's own where those were in doubt. It's used in every method. The model with no outer waters uses the form from which that cluster was begun, which needn't be its own lowest. Except under its clusters, a species is described below as it is with no outer waters.", "outer_waters": "The learned potential searched about 250 arrangements of the outer waters on that form, and B3LYP-D4 relaxed the whole of the likeliest cluster in which the solute keeps its protons and ligands. Its vibrations are from one-sided differences of DFT's forces, less the potential's estimate of their anharmonic error. A solute X has the chemical potential of X(H₂O)₁₂, less that of (H₂O)₁₂ at a twelfth of the liquid's concentration. One minimum so stands for the liquid's many arrangements. Bound waters may come off as it relaxes, which leaves more than 12 outer ones, and those further ones are subtracted at water's own chemical potential. The solute's conformation isn't searched again among the waters, so it may keep an inner hydrogen bond that they would really open. A free ligand, or an ion with only water's ligands, usually has the mean of two or three independent searches. Any CCSD(T) value with outer waters is ωB97M-V's, plus what CCSD(T) changes in the reaction without them, in which each proton is for this counted as H₃O⁺ less H₂O. There is none if a species has another form among the waters.", "free_energies": "All methods share the terms for nuclear motion: a rigid rotor with B3LYP-D4's unscaled harmonic vibrations, from differences of its forces, with Grimme's free-rotor entropy for modes under about 100 cm⁻¹. Small imaginary wavenumbers, which waters' nearly free turns often give, count as real. The terms include the spin's multiplicity and the symmetry number, which for a complex and its clusters is that of its donors on the nearest ideal polyhedron, halved if it's chiral and its ligand isn't. A linear complex has the whole molecule's, if that is larger. Other forms, conformers and orbital degeneracy aren't counted. Solutes are at 1 mol/L, and water is the pure liquid.", "stand_ins": "So it searched again, with a closed-shell element standing in for the centre, for the forms of [Co(HO₂)(H₂O)₅]²⁺, and for the forms of [Co(H₂O₂)(O₂)(H₂O)₄]⁺. DFT relaxed both results with the real element, and the second was taken if it was clearly lower or a new form.", "energies": "Final energies are single points by PySCF, in the def2-TZVPD basis with density fitting, in SMD's continuum of water at 25 °C, with SMD18's radii for Br and I and at least 2 Å for each metal. Elements past Kr have def2's scalar-relativistic core potentials, and there is no other relativity, no spin–orbit coupling and no counterpoise correction. The second continuum is C-PCM, with 1.2 times the van der Waals radii (1.32 Å for H, and at least 2.4 Å for metals) and no surface tensions. The values in a vacuum are on the same structures. There most ions with two or more negative charges don't bind their last electrons, which only the basis holds in. Open shells are unrestricted. Several fillings of the centre's open shell were tried where its levels lie close.", "water": "With outer waters, a water molecule's chemical potential is the step from (H₂O)₁₂ to (H₂O)₁₃, by the means of about 16 searches of each. Without them, it's that of one molecule in the continuum, at 55.34 mol/L.", "properties": "Charges, spins and Wiberg's bond orders are of ωB97M-V's orbitals in SMD, in intrinsic atomic orbitals that are built on the free atoms' Hartree–Fock orbitals. The frontier levels are that calculation's too, where the lowest empty one is often a diffuse state, and the dipole is about the centre of mass.", "tests": "Of 464 species that were searched again with twice the starts, 13 came out over 14 kJ/mol lower with outer waters, which is 2.5 powers of ten in a constant, and 13 as much higher. The largest fall was 25 kJ/mol. Of 925 searches of outer waters on ions that had several, 1 ended over 25 kJ/mol above their middle one, or the lower of two. Such a stray is left out, but wouldn't be noticed in a complex with a ligand, which nearly always has only one. In 189 reactions with no outer waters, ωB97M-V/def2-QZVPPD was 2.9 kJ/mol from the main method on average (4.2% of their free energies' mean size). In 189 reactions with no outer waters, ωB97M-V by Psi4 was 0.9 kJ/mol from the main method on average (1.3% of their free energies' mean size).", "runs": "The runs below include those on rival forms, whose warnings needn't apply to the forms that are used."}, "doubts": ["Some of these results are doubtful; see the notes after them."], "results": [{"model": "with 12 outer waters", "equation": "[Co(HO₂)(H₂O)₅]²⁺ + HO₂⁻ ⇌ [Co(H₂O₂)(O₂)(H₂O)₄]⁺ + H₂O", "known_error": "Against 553 binding constants that were measured, or follow from measured constants, ωB97M-V's values with 12 outer waters were 2.5 powers of ten off on average (50% of their mean size), with a mean error of +1.8. The other methods' average misses were: PBE0-D3(BJ) 3.3, r²SCAN-D4 2.9, CCSD(T) 2.5 (on 131). Between like-charged cases that differ only in the ion or the ligand, the 2741 changes were off by 67% of their measured mean size, and 92% of the 1754 of a power of ten or more had the right sign. Within one oxidation state, the 2708 changes were off by 67% of their measured mean size, and 92% of the 1736 of a power of ten or more had the right sign. The check of ωB97M-V, whose marks were 2 powers of ten, 50% and 85%, was missed. For the 172 with a ligand that we class, like this one, as binding by two donors, the mean error was +2.3, with a standard deviation of 1.8. For the 137 with this case's charges, the mean error was +1.3, with a standard deviation of 2.0. For the 2 with this ion, the mean error was +4.0. Too few have this ligand to give an error for those.", "scatter": "Independent searches of one solute's outer waters scatter by about 6 kJ/mol, which here is a standard deviation of about 1.5 in the value.", "log₁₀ K of binding": {"ωB97M-V": 10.2, "PBE0-D3(BJ)": 10.1, "r²SCAN-D4": 10.5}, "agreement": "The 3 methods agree in sign, and span 0.4, or 4% of ωB97M-V's value. They share the structures and the model of the water, whose errors aren't in that spread."}, {"model": "with no outer waters", "equation": "[Co(HO₂)(H₂O)₅]²⁺ + HO₂⁻ ⇌ [Co(H₂O₂)(O₂)(H₂O)₄]⁺ + H₂O", "known_error": "Against 553 binding constants that were measured, or follow from measured constants, ωB97M-V's values with no outer waters were 9.3 powers of ten off on average (185% of their mean size), with a mean error of +9.3. The other methods' average misses were: PBE0-D3(BJ) 10.0, r²SCAN-D4 10.1, LC-ωPBE-D3(BJ) 10.4, CCSD(T) 9.1 (on 188). Between like-charged cases that differ only in the ion or the ligand, the 2741 changes were off by 121% of their measured mean size, and 93% of the 1754 of a power of ten or more had the right sign. Within one oxidation state, the 2708 changes were off by 120% of their measured mean size, and 93% of the 1736 of a power of ten or more had the right sign. The check of ωB97M-V, whose marks were 2 powers of ten, 50% and 85%, was missed. For the 172 with a ligand that we class, like this one, as binding by two donors, the mean error was +9.8, with a standard deviation of 4.6. For the 137 with this case's charges, the mean error was +7.7, with a standard deviation of 4.2. For the 2 with this ion, the mean error was +27.5. Too few have this ligand to give an error for those.", "log₁₀ K of binding": {"ωB97M-V": 19.9, "PBE0-D3(BJ)": 20.5, "r²SCAN-D4": 21.6, "LC-ωPBE-D3(BJ)": 20.3}, "agreement": "The 4 methods agree in sign, and span 1.7, or 9% of ωB97M-V's value. They share the structures and the model of the water, whose errors aren't in that spread.", "in_another_continuum": {"ωB97M-V in C-PCM": 27.4}}], "free_energy's_parts_kJ_per_mol": {"ωB97M-V energy in a vacuum": -982.5, "ωB97M-V SMD solvation": 853.4, "B3LYP-D4 nuclear motion, with spin and symmetry": 15.6, "total with no outer waters": -113.5, "ωB97M-V change to the model with outer waters": 55.3, "total with 12 outer waters": -58.2}, "species": [{"species": "[Co(HO₂)(H₂O)₅]²⁺", "spin": "quintet", "spins_tried": ["singlet", "quintet"], "ωB97M-V_⟨S²⟩": 6.009, "coordination_number": 6, "shape": "octahedral", "opposite_each_other": ["H₂O and H₂O", "H₂O and H₂O", "H₂O and O of HO₂"], "bonds_to_the_centre": [{"donor": "O of HO₂", "B3LYP-D4_lengths_Å": [2.156], "ωB97M-V_bond_orders": [0.17]}, {"donor": "H₂O", "B3LYP-D4_lengths_Å": [2.082, 2.093, 2.096, 2.101, 2.163], "ωB97M-V_bond_orders": [0.18, 0.17, 0.17, 0.17, 0.14]}], "ωB97M-V_charges_e": {"Co": 1.44, "HO₂": 0.0, "H₂O, on average": 0.11}, "ωB97M-V_spin_on_the_centre": 2.8, "the_ligands'_movable_protons_are_on": {"O": 1}, "most_positive_proton": {"on": "O", "ωB97M-V_charge_e": 0.448, "B3LYP-D4_bond_length_Å": 0.973}, "ωB97M-V_levels_eV": {"highest filled": -10.863, "lowest empty": -1.438}, "ωB97M-V_dipole_D": 7.52, "ωB97M-V_SMD_solvation_energy_kJ_per_mol": -933.1, "B3LYP-D4_zero_point_energy_kJ_per_mol": 368.1, "symmetry_number": 4, "searched": {"relaxations by the learned potential": 1056, "constitutions ranked by DFT": 64, "forms that DFT began to relax": 22}, "other_forms": [{"form": "[Co(HO₂)(H₂O)₅]²⁺", "spin": "singlet", "shape": "octahedral", "donors": {"O of HO₂": 1, "H₂O": 5}, "the_ligands'_movable_protons_are_on": {"O": 1}, "free_energy_above_it_with_no_outer_waters_kJ_per_mol": {"ωB97M-V": 76.1, "PBE0-D3(BJ)": 97.9, "r²SCAN-D4": 12.5, "LC-ωPBE-D3(BJ)": 83.2}}], "its_clusters_with_outer_waters": [{"hydrogen_bonds_given_to_the_outer_waters": 10, "hydrogen_bonds_taken_from_them": 1, "ωB97M-V_charge_on_them_e": 0.66, "B3LYP-D4_bonds_to_the_centre_Å": {"O of HO₂": [2.216], "H₂O": [2.072, 2.09, 2.11, 2.127, 2.164]}, "ωB97M-V_chemical_potential_less_that_with_no_outer_waters_kJ_per_mol": -27.4}]}, {"species": "HO₂⁻", "spin": "singlet", "the_ligands'_movable_protons_are_on": {"O": 1}, "most_positive_proton": {"on": "O", "ωB97M-V_charge_e": 0.394, "B3LYP-D4_bond_length_Å": 0.971}, "ωB97M-V_most_negative_donor's_charge_e": -0.85, "ωB97M-V_levels_eV": {"highest filled": -8.121, "lowest empty": 1.699}, "ωB97M-V_dipole_D": 3.72, "ωB97M-V_SMD_solvation_energy_kJ_per_mol": -365.7, "B3LYP-D4_zero_point_energy_kJ_per_mol": 34.9, "symmetry_number": 1, "searched": {"relaxations by the learned potential": 88, "constitutions ranked by DFT": 1, "forms that DFT began to relax": 3}, "its_clusters_with_outer_waters": [{"hydrogen_bonds_given_to_the_outer_waters": 1, "hydrogen_bonds_taken_from_them": 5, "ωB97M-V_charge_on_them_e": -0.4, "ωB97M-V_chemical_potential_less_that_with_no_outer_waters_kJ_per_mol": -34.4}, {"hydrogen_bonds_given_to_the_outer_waters": 1, "hydrogen_bonds_taken_from_them": 5, "ωB97M-V_charge_on_them_e": -0.4, "ωB97M-V_chemical_potential_less_that_with_no_outer_waters_kJ_per_mol": -32.3}, {"hydrogen_bonds_given_to_the_outer_waters": 1, "hydrogen_bonds_taken_from_them": 4, "ωB97M-V_charge_on_them_e": -0.36, "ωB97M-V_chemical_potential_less_that_with_no_outer_waters_kJ_per_mol": -36.6}]}, {"species": "[Co(H₂O₂)(O₂)(H₂O)₄]⁺", "spin": "quintet", "spins_tried": ["singlet", "quintet"], "ωB97M-V_⟨S²⟩": 6.01, "coordination_number": 6, "shape": "octahedral", "opposite_each_other": ["H₂O and H₂O", "H₂O and O of O₂", "H₂O and OH of H₂O₂"], "bonds_to_the_centre": [{"donor": "O of O₂", "B3LYP-D4_lengths_Å": [2.086], "ωB97M-V_bond_orders": [0.22]}, {"donor": "OH of H₂O₂", "B3LYP-D4_lengths_Å": [2.155], "ωB97M-V_bond_orders": [0.16]}, {"donor": "H₂O", "B3LYP-D4_lengths_Å": [2.092, 2.111, 2.124, 2.147], "ωB97M-V_bond_orders": [0.17, 0.16, 0.16, 0.14]}], "ωB97M-V_charges_e": {"Co": 1.41, "H₂O₂": -0.08, "O₂": -0.74, "H₂O, on average": 0.1}, "ωB97M-V_spin_on_the_centre": 2.78, "the_ligands'_movable_protons_are_on": {"O": 1, "O, bound to the centre": 1}, "most_positive_proton": {"on": "O", "ωB97M-V_charge_e": 0.442, "B3LYP-D4_bond_length_Å": 0.972}, "ωB97M-V_levels_eV": {"highest filled": -8.96, "lowest empty": -0.144}, "ωB97M-V_dipole_D": 15.75, "ωB97M-V_SMD_solvation_energy_kJ_per_mol": -414.6, "B3LYP-D4_zero_point_energy_kJ_per_mol": 347.0, "symmetry_number": 1, "searched": {"relaxations by the learned potential": 1408, "constitutions ranked by DFT": 143, "forms that DFT began to relax": 28}, "other_forms": [{"form": "[Co(HO₂)₂(H₂O)₄]⁺", "spin": "singlet", "shape": "octahedral", "donors": {"O of HO₂": 2, "H₂O": 4}, "the_ligands'_movable_protons_are_on": {"O": 2}, "free_energy_above_it_with_no_outer_waters_kJ_per_mol": {"ωB97M-V": 65.5, "PBE0-D3(BJ)": 85.0, "r²SCAN-D4": -6.2, "LC-ωPBE-D3(BJ)": 72.6}}], "B3LYP-D4_harmonic_wavenumbers_cm⁻¹": "55 71 82 105 116 120 122 130 133 138 155 168 180 202 232 258 265 295 317 325 338 346 378 385 394 397 430 534 561 566 575 578 950 1037 1223 1459 1481 1574 1577 1583 1586 2812 3507 3742 3748 3748 3750 3816 3824 3824 3824", "B3LYP-D4_atoms_Å": "Co 0.000 0.000 0.000; O 1.694 0.169 2.569; O 1.473 -0.671 1.422; O -0.425 -2.317 1.705; O -1.051 -1.628 0.772; O -0.598 1.327 1.578; O 1.251 1.533 -0.735; O -1.625 0.525 -1.209; O 0.752 -1.316 -1.488; H 0.924 0.782 2.517; H 0.901 -1.445 1.766; H -1.422 1.096 2.038; H -0.665 2.274 1.370; H 1.027 1.886 -1.611; H 1.376 2.308 -0.164; H -1.807 -0.059 -1.963; H -1.632 1.429 -1.565; H 1.543 -1.006 -1.959; H 0.968 -2.210 -1.178", "its_clusters_with_outer_waters": [{"hydrogen_bonds_given_to_the_outer_waters": 8, "hydrogen_bonds_taken_from_them": 4, "ωB97M-V_charge_on_them_e": 0.39, "B3LYP-D4_bonds_to_the_centre_Å": {"O of O₂": [2.099], "OH of H₂O₂": [2.163], "H₂O": [2.079, 2.121, 2.137, 2.165]}, "ωB97M-V_chemical_potential_less_that_with_no_outer_waters_kJ_per_mol": -15.6}], "the_first_cluster's_B3LYP-D4_atoms_Å": "Co 0.000 0.000 0.000; O 1.243 0.355 2.763; O 1.102 -0.650 1.743; O -0.994 -2.041 1.836; O -1.319 -1.483 0.685; O -0.723 1.505 1.334; O 1.457 1.462 -0.653; O -1.313 0.497 -1.533; O 1.071 -1.435 -1.137; H 0.529 0.993 2.499; H 0.366 -1.283 2.071; H -1.690 1.416 1.566; H -0.599 2.400 0.941; H 1.080 2.365 -0.518; H 2.259 1.418 -0.074; H -1.199 -0.051 -2.350; H -1.257 1.444 -1.850; H 1.338 -0.986 -1.965; H 0.512 -2.199 -1.441; O 3.460 1.126 1.158; H 4.086 1.822 1.411; H 2.864 0.999 1.926; O 1.697 0.480 -3.225; H 2.649 0.220 -3.307; H 1.649 0.964 -2.367; O -0.056 3.672 -0.193; H -0.552 3.610 -1.049; H 0.181 4.602 -0.065; O -0.680 -0.864 -3.801; H 0.206 -0.435 -3.795; H -1.097 -0.614 -4.640; O 4.286 -0.390 -3.047; H 4.214 -0.645 -2.093; H 4.966 0.300 -3.076; O 0.288 2.436 -4.636; H 0.869 3.152 -4.934; H 0.887 1.767 -4.232; O 3.847 -1.178 -0.436; H 3.811 -0.396 0.154; H 2.910 -1.429 -0.552; O -3.322 1.172 1.825; H -3.666 1.056 0.906; H -3.772 1.957 2.171; O -1.293 2.996 -2.466; H -0.796 2.896 -3.315; H -2.255 3.092 -2.665; O -0.604 -3.189 -2.301; H -0.715 -2.504 -2.999; H -0.205 -3.949 -2.750; O -3.955 0.817 -0.833; H -3.040 0.552 -1.096; H -4.518 0.054 -1.037; O -4.032 3.019 -2.561; H -4.470 2.784 -3.392; H -4.129 2.225 -1.985"}], "notes_on_the_results": {"doubts": ["[Co(HO₂)(H₂O)₅]²⁺: Its HO₂ has a spin population of 1.0 in ωB97M-V, and so is largely a radical. The centre's oxidation state is only formal.", "[Co(HO₂)(H₂O)₅]²⁺: In a cluster with outer waters: Its HO₂ has a spin population of 1.0 in ωB97M-V, and so is largely a radical. The centre's oxidation state is only formal.", "[Co(H₂O₂)(O₂)(H₂O)₄]⁺: Its O₂ has a spin population of 1.1 in ωB97M-V, and so is largely a radical. The centre's oxidation state is only formal.", "[Co(H₂O₂)(O₂)(H₂O)₄]⁺: In a cluster with outer waters: Its O₂ has a spin population of 1.1 in ωB97M-V, and so is largely a radical. The centre's oxidation state is only formal."]}, "run_times": ["a search by a learned potential (OrbMol-v2, with a cheap continuum), with single points by B3LYP-D4 in C-PCM water in PySCF, 8 runs (3 to 22 atoms): 18 to 3,400 s each on 8 vCPUs (AMD EPYC, Intel Xeon).", "relaxation of the likeliest forms by B3LYP-D4 in C-PCM water, in PySCF, 9 runs (16 to 22 atoms): 228 to 1,843 s each on 8 vCPUs (AMD EPYC, Intel Xeon).", "a search by a learned potential (OrbMol-v2, with a cheap continuum), with single points and forces by B3LYP-D4 in C-PCM water in PySCF, 8 runs (19 to 22 atoms): 190 to 1,060 s each on 8 vCPUs (AMD EPYC, Intel Xeon).", "a search by a learned potential (OrbMol-v2, with a cheap continuum and a closed-shell stand-in for the centre), with single points and forces by B3LYP-D4 in C-PCM water in PySCF, 2 runs (19 atoms): 499 to 946 s each on 8 vCPUs (AMD EPYC, Intel Xeon).", "relaxation of the likeliest forms by B3LYP-D4 in C-PCM water, in PySCF, 2 runs (3 atoms): 17 to 31 s each on 4 vCPUs (AMD EPYC).", "vibrations by B3LYP-D4 in C-PCM water, in PySCF, 2 runs (3 atoms): 5 to 7 s each on 4 vCPUs (AMD EPYC).", "def2-TZVPD single points in PySCF, in four functionals in SMD water, and in ωB97M-V also in C-PCM and a vacuum, 21 runs (3 to 22 atoms): 11 to 1,013 s each on 4 vCPUs (AMD EPYC, Intel Xeon).", "vibrations by B3LYP-D4 in C-PCM water, in PySCF, 4 runs (19 atoms): 282 to 583 s each on 16 vCPUs (AMD EPYC).", "a search of outer waters by a learned potential (OrbMol-v2, with a cheap continuum), 5 runs (39 to 55 atoms): 526 to 1,086 s each on 32 vCPUs (AMD EPYC).", "relaxation with outer waters by B3LYP-D4 in C-PCM water, in PySCF, 5 runs (39 to 55 atoms): 289 to 1,621 s each on 16 vCPUs (AMD EPYC, Intel Xeon).", "vibrations with outer waters by B3LYP-D4 in C-PCM water, in PySCF, 9 runs (39 to 55 atoms): 663 to 2,645 s each on 32 vCPUs (AMD EPYC, Intel Xeon).", "def2-TZVPD single points in PySCF, in three functionals in SMD water (55 atoms): 2,277 s on 16 vCPUs (AMD EPYC).", "def2-TZVPD single points in PySCF, in three functionals in SMD water, 3 runs (39 atoms): 1,070 to 1,214 s each on 8 vCPUs (AMD EPYC).", "def2-TZVPD single points in PySCF, in three functionals in SMD water (55 atoms): 1,544 s on 32 vCPUs (Intel Xeon)."]}